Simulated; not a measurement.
{"material": "monolayer PtSe₂ on Ir(110)", "family": "contacts to monolayer semiconductors", "design": {"channel": "PtSe2", "contact": "Ir", "face": "(110)"}, "system": "monolayer PtSe₂ on Ir(110)", "channel": "PtSe₂", "contact": "Ir", "contact_structure": "fcc", "contact_face": "(110)", "method": "One unstrained sheet on a slab of the contact, relaxed in r²SCAN+rVV10 by our DFT code, with 0.1 eV of Gaussian smearing, from a structure that the learned potential PET-MAD had chosen and relaxed. The Fermi level and the electrostatic potential are from r²SCAN+rVV10 single points in our DFT code. The work of separation is from r²SCAN+rVV10 single points on the whole and its two parts, in our DFT code. The free sheet's HSE06 band edges, from our DFT code, with corrections for spin–orbit coupling and the k-mesh from r²SCAN+rVV10 in VASP 6.6.1 (our patched build), are placed by the electrostatic potential at the sheet's innermost atoms. The values are the cells' weighted mean. The sheet can shift the work function even of this contact's underside, so that is taken from a single point on each bare slab, with the contact's atoms left in place, in r²SCAN+rVV10 in our DFT code. The change in the vacuum level is counted from that bare underside too, so it includes any change that the sheet makes by moving the contact's top atoms.", "check_against_measurements": {"summary": "Against published spectra of 18 monolayers on clean conductors (such as those of Bruix et al.), hole barriers were 0.20 eV off (root mean square, and 0.64 at worst), and the change from one channel to another 0.13 eV off, while three monolayer transistors' electron barriers (Xing et al. and Liu et al.) were 0.16 to 0.63 eV under the calculated ones. The change from one contact to another is much less sure: in those spectra it was 0.23 eV off, no better than predicting no change (0.20), and in devices, mostly of thicker flakes that were calculated as one sheet, it was 0.34 eV off against 0.42, a gain that rests on one laboratory's series, with only 5 of 14 large calculated changes measured at half their size or more. One more measured contact gave no result, as its relaxation didn't settle. A later comparison, with one spectrum each of MoSSe, WSSe, PtTe₂, phosphorene, arsenene and PbI₂ (such as that of Sakano et al.), was worse: their hole barriers were 0.38 eV off (0.73 for phosphorene), and a change of channel 0.41 eV, against 0.73 for predicting none. Beyond those, only the dichalcogenides of Mo and W, PtSe₂, InSe and GaSe were compared. The other properties, the metallic compounds and most of the other contacts weren't.", "properties": {"electron barrier": {"bar": "missed, with an error of 0.23 eV in a change of contact in spectra, against 0.20 for predicting no change, though it met the bar in devices and, over all the spectra, for a change of channel", "least_change_taken_as_resolved": "0.45 eV"}, "hole barrier": {"bar": "missed, with an error of 0.23 eV in a change of contact in spectra, against 0.20 for predicting no change, though it met the bar in devices and, over all the spectra, for a change of channel", "least_change_taken_as_resolved": "0.45 eV"}}, "failed": {"a barrier's change between two contacts, against spectra": "an error in a change of 0.23 eV, against a bar of 0.40 and 0.20 for predicting no change, though it beat that against devices"}}, "limits": "This is an ideal, clean and static contact to an undoped sheet, unlike a metal that is evaporated straight onto one. The free sheet's edges are moved rigidly, which leaves out the contact's screening of the gap and the mixing of their states. Barriers read from transistors can be far lower. Only pure Fe, Co and Ni have spin, and no charge density wave is looked for, though a contact's free top layer can relax into one. A thin slab's work function and the change in its vacuum level swing with its thickness, and the sheet can settle differently on each slab. Here the two slabs' changes are 0.02 eV apart (0.5% of the work function).", "caution": "Some of these results are doubtful; see the notes after them.", "definitions": "The electron barrier is the sheet's conduction edge less the Fermi level, and the hole barrier the Fermi level less its valence edge. The spacing is between the two facing planes of atoms. The work of separation parts the two without letting either relax.", "free_sheet": {"structure": "1T", "lattice_A": [3.684, 3.684], "ionisation_energy_eV": 5.874, "electron_affinity_eV": 4.133}, "values": {"electron_barrier_eV": 1.063, "hole_barrier_eV": 0.678, "work_function_of_slab_underside_eV": 5.017, "vacuum_level_change_on_adding_sheet_eV": 0.019, "rigid_work_of_separation_J_per_m2": 2.038, "spacing_between_outer_planes_A": 2.19}, "cells": [{"contact_thickness": "6 planes", "contact_strains": [0.009, -0.0388], "area_A2": 70.54, "weight": 0.5, "values": {"electron_barrier_eV": 1.052, "hole_barrier_eV": 0.689, "work_function_of_slab_underside_eV": 5.018, "vacuum_level_change_on_adding_sheet_eV": 0.008, "rigid_work_of_separation_J_per_m2": 2.106, "spacing_between_outer_planes_A": 2.197}, "largest_force_eV_per_A": 0.012, "structure_from_learned_potential": {"cell_A": [[3.684, 0.0, 0.0], [0.0, 19.145, 0.0], [0.0, 0.0, 25.806]], "symbols": ["Pt", "Se", "Se", "Pt", "Se", "Se", "Pt", "Se", "Se", "Pt", "Se", "Se", "Pt", "Se", "Se", "Pt", "Se", "Se", "Ir", "Ir", "Ir", "Ir", "Ir", "Ir", "Ir", "Ir", "Ir", "Ir", "Ir", "Ir", "Ir", "Ir", "Ir", "Ir", "Ir", "Ir", "Ir", "Ir", "Ir", "Ir", "Ir", "Ir", "Ir", "Ir", "Ir", "Ir", "Ir", "Ir", "Ir", "Ir", "Ir", "Ir", "Ir", "Ir", "Ir", "Ir", "Ir", "Ir", "Ir", "Ir"], "positions_A": [[2.708, 12.235, 17.365], [2.742, 14.33, 18.805], [4.481, 13.335, 16.031], [4.591, 15.37, 17.429], [4.571, 17.486, 18.806], [6.505, 16.395, 16.046], [2.719, 18.485, 17.4], [2.695, 20.653, 18.692], [4.5, 19.47, 16.018], [4.55, 21.653, 17.278], [4.565, 23.867, 18.474], [6.448, 22.627, 15.884], [2.703, 24.91, 17.09], [2.722, 27.028, 18.428], [4.454, 25.979, 15.711], [4.578, 28.181, 17.177], [4.557, 30.268, 18.664], [6.496, 29.362, 15.906], [0.042, 0.041, 13.74], [-0.049, 2.787, 13.709], [0.033, 5.488, 13.706], [0.027, 8.183, 13.704], [-0.036, 10.892, 13.706], [0.039, 13.641, 13.74], [-0.047, 16.415, 13.75], [1.84, 17.782, 12.404], [1.838, 1.376, 12.39], [1.841, 4.11, 12.367], [1.848, 6.836, 12.354], [1.846, 9.563, 12.372], [1.837, 12.298, 12.393], [1.843, 15.037, 12.405], [0.0, 16.41, 11.045], [0.0, 0.0, 11.045], [0.0, 2.735, 11.045], [0.0, 5.47, 11.045], [0.0, 8.205, 11.045], [0.0, 10.94, 11.045], [0.0, 13.675, 11.045], [1.842, 15.042, 9.624], [1.842, 17.777, 9.624], [1.842, 1.368, 9.624], [1.842, 4.102, 9.624], [1.842, 6.838, 9.624], [1.842, 9.572, 9.624], [1.842, 12.308, 9.624], [3.684, 13.675, 8.231], [3.684, 16.41, 8.231], [3.684, 0.0, 8.231], [3.684, 2.735, 8.231], [3.684, 5.47, 8.231], [3.684, 8.205, 8.231], [3.684, 10.94, 8.231], [1.842, 12.308, 7.0], [1.842, 15.042, 7.0], [1.842, 17.777, 7.0], [1.842, 1.368, 7.0], [1.842, 4.102, 7.0], [1.842, 6.838, 7.0], [1.842, 9.572, 7.0]]}, "structure_after_dft": {"cell_A": [[3.684, 0.0, 0.0], [0.0, 19.145, 0.0], [0.0, 0.0, 25.806]], "symbols": ["Pt", "Se", "Se", "Pt", "Se", "Se", "Pt", "Se", "Se", "Pt", "Se", "Se", "Pt", "Se", "Se", "Pt", "Se", "Se", "Ir", "Ir", "Ir", "Ir", "Ir", "Ir", "Ir", "Ir", "Ir", "Ir", "Ir", "Ir", "Ir", "Ir", "Ir", "Ir", "Ir", "Ir", "Ir", "Ir", "Ir", "Ir", "Ir", "Ir", "Ir", "Ir", "Ir", "Ir", "Ir", "Ir", "Ir", "Ir", "Ir", "Ir", "Ir", "Ir", "Ir", "Ir", "Ir", "Ir", "Ir", "Ir"], "positions_A": [[2.708, 12.192, 17.338], [2.75, 14.293, 18.744], [4.464, 13.298, 16.006], [4.591, 15.334, 17.392], [4.552, 17.455, 18.747], [6.519, 16.37, 16.023], [2.709, 18.461, 17.364], [2.704, 20.633, 18.635], [4.481, 19.453, 15.997], [4.557, 21.635, 17.238], [4.563, 23.845, 18.426], [6.458, 22.624, 15.858], [2.707, 24.892, 17.056], [2.74, 26.97, 18.413], [4.453, 25.985, 15.678], [4.593, 28.132, 17.188], [4.557, 30.238, 18.624], [6.539, 29.321, 15.896], [0.054, 0.047, 13.722], [-0.047, 2.788, 13.699], [0.03, 5.483, 13.689], [0.02, 8.175, 13.699], [-0.038, 10.886, 13.712], [0.047, 13.644, 13.731], [-0.059, 16.422, 13.737], [1.838, 17.78, 12.389], [1.842, 1.377, 12.379], [1.844, 4.108, 12.355], [1.844, 6.838, 12.343], [1.849, 9.567, 12.368], [1.833, 12.298, 12.389], [1.848, 15.038, 12.394], [0.0, 16.41, 11.044], [0.0, 0.0, 11.044], [0.0, 2.735, 11.044], [0.0, 5.47, 11.044], [0.0, 8.205, 11.044], [0.0, 10.94, 11.044], [0.0, 13.675, 11.044], [1.842, 15.042, 9.644], [1.842, 17.777, 9.644], [1.842, 1.368, 9.644], [1.842, 4.102, 9.644], [1.842, 6.838, 9.644], [1.842, 9.572, 9.644], [1.842, 12.308, 9.644], [3.684, 13.675, 8.241], [3.684, 16.41, 8.241], [3.684, 0.0, 8.241], [3.684, 2.735, 8.241], [3.684, 5.47, 8.241], [3.684, 8.205, 8.241], [3.684, 10.94, 8.241], [1.842, 12.308, 7.019], [1.842, 15.042, 7.019], [1.842, 17.777, 7.019], [1.842, 1.368, 7.019], [1.842, 4.102, 7.019], [1.842, 6.838, 7.019], [1.842, 9.572, 7.019]]}}, {"contact_thickness": "7 planes", "contact_strains": [0.009, -0.0388], "area_A2": 70.54, "weight": 0.5, "values": {"electron_barrier_eV": 1.074, "hole_barrier_eV": 0.667, "work_function_of_slab_underside_eV": 5.016, "vacuum_level_change_on_adding_sheet_eV": 0.031, "rigid_work_of_separation_J_per_m2": 1.969, "spacing_between_outer_planes_A": 2.183}, "largest_force_eV_per_A": 0.012, "structure_from_learned_potential": {"cell_A": [[3.684, 0.0, 0.0], [0.0, 19.145, 0.0], [0.0, 0.0, 27.192]], "symbols": ["Pt", "Se", "Se", "Pt", "Se", "Se", "Pt", "Se", "Se", "Pt", "Se", "Se", "Pt", "Se", "Se", "Pt", "Se", "Se", "Ir", "Ir", "Ir", "Ir", "Ir", "Ir", "Ir", "Ir", "Ir", "Ir", "Ir", "Ir", "Ir", "Ir", "Ir", "Ir", "Ir", "Ir", "Ir", "Ir", "Ir", "Ir", "Ir", "Ir", "Ir", "Ir", "Ir", "Ir", "Ir", "Ir", "Ir", "Ir", "Ir", "Ir", "Ir", "Ir", "Ir", "Ir", "Ir", "Ir", "Ir", "Ir", "Ir", "Ir", "Ir", "Ir", "Ir", "Ir", "Ir"], "positions_A": [[2.72, 7.54, 18.787], [2.69, 9.709, 20.075], [4.502, 8.526, 17.404], [4.546, 10.709, 18.662], [4.564, 12.92, 19.862], [6.442, 11.685, 17.269], [2.7, 13.964, 18.479], [2.706, 16.084, 19.813], [4.453, 15.034, 17.101], [4.564, 17.235, 18.56], [4.56, 19.318, 20.049], [6.48, 18.414, 17.287], [2.709, 20.431, 18.749], [2.731, 22.525, 20.191], [4.484, 21.533, 17.418], [4.582, 23.569, 18.816], [4.573, 25.684, 20.192], [6.494, 24.594, 17.433], [-0.027, -0.043, 15.094], [0.028, 2.704, 15.131], [-0.036, 5.475, 15.144], [0.031, 8.243, 15.131], [-0.041, 10.989, 15.098], [0.033, 13.692, 15.095], [0.022, 16.391, 15.094], [1.847, 17.766, 13.775], [1.835, 1.356, 13.801], [1.844, 4.096, 13.814], [1.84, 6.841, 13.813], [1.837, 9.581, 13.798], [1.841, 12.316, 13.77], [1.849, 15.041, 13.756], [0.0, 16.41, 12.389], [0.0, 0.0, 12.389], [0.0, 2.735, 12.389], [0.0, 5.47, 12.389], [0.0, 8.205, 12.389], [0.0, 10.94, 12.389], [0.0, 13.675, 12.389], [1.842, 15.042, 11.025], [1.842, 17.777, 11.025], [1.842, 1.368, 11.025], [1.842, 4.102, 11.025], [1.842, 6.838, 11.025], [1.842, 9.572, 11.025], [1.842, 12.308, 11.025], [3.684, 13.675, 9.648], [3.684, 16.41, 9.648], [3.684, 0.0, 9.648], [3.684, 2.735, 9.648], [3.684, 5.47, 9.648], [3.684, 8.205, 9.648], [3.684, 10.94, 9.648], [1.842, 12.308, 8.25], [1.842, 15.042, 8.25], [1.842, 17.777, 8.25], [1.842, 1.368, 8.25], [1.842, 4.102, 8.25], [1.842, 6.838, 8.25], [1.842, 9.572, 8.25], [3.684, 10.94, 7.0], [3.684, 13.675, 7.0], [3.684, 16.41, 7.0], [3.684, 0.0, 7.0], [3.684, 2.735, 7.0], [3.684, 5.47, 7.0], [3.684, 8.205, 7.0]]}, "structure_after_dft": {"cell_A": [[3.684, 0.0, 0.0], [0.0, 19.145, 0.0], [0.0, 0.0, 27.192]], "symbols": ["Pt", "Se", "Se", "Pt", "Se", "Se", "Pt", "Se", "Se", "Pt", "Se", "Se", "Pt", "Se", "Se", "Pt", "Se", "Se", "Ir", "Ir", "Ir", "Ir", "Ir", "Ir", "Ir", "Ir", "Ir", "Ir", "Ir", "Ir", "Ir", "Ir", "Ir", "Ir", "Ir", "Ir", "Ir", "Ir", "Ir", "Ir", "Ir", "Ir", "Ir", "Ir", "Ir", "Ir", "Ir", "Ir", "Ir", "Ir", "Ir", "Ir", "Ir", "Ir", "Ir", "Ir", "Ir", "Ir", "Ir", "Ir", "Ir", "Ir", "Ir", "Ir", "Ir", "Ir", "Ir"], "positions_A": [[2.713, 7.518, 18.742], [2.698, 9.69, 20.011], [4.493, 8.511, 17.376], [4.553, 10.694, 18.612], [4.566, 12.9, 19.806], [6.448, 11.683, 17.233], [2.707, 13.947, 18.433], [2.726, 16.03, 19.79], [4.463, 15.036, 17.063], [4.579, 17.188, 18.559], [4.56, 19.283, 20.007], [6.514, 18.371, 17.272], [2.707, 20.385, 18.72], [2.741, 22.484, 20.124], [4.472, 21.491, 17.388], [4.586, 23.53, 18.774], [4.56, 25.651, 20.124], [6.506, 24.568, 17.405], [-0.021, -0.044, 15.104], [0.024, 2.712, 15.124], [-0.033, 5.48, 15.131], [0.023, 8.242, 15.115], [-0.021, 10.984, 15.094], [0.019, 13.688, 15.08], [0.012, 16.386, 15.092], [1.852, 17.767, 13.768], [1.828, 1.354, 13.792], [1.848, 4.098, 13.8], [1.839, 6.841, 13.795], [1.835, 9.585, 13.785], [1.846, 12.317, 13.756], [1.844, 15.044, 13.743], [0.0, 16.41, 12.392], [0.0, 0.0, 12.392], [0.0, 2.735, 12.392], [0.0, 5.47, 12.392], [0.0, 8.205, 12.392], [0.0, 10.94, 12.392], [0.0, 13.675, 12.392], [1.842, 15.042, 11.034], [1.842, 17.777, 11.034], [1.842, 1.368, 11.034], [1.842, 4.102, 11.034], [1.842, 6.838, 11.034], [1.842, 9.572, 11.034], [1.842, 12.308, 11.034], [3.684, 13.675, 9.662], [3.684, 16.41, 9.662], [3.684, 0.0, 9.662], [3.684, 2.735, 9.662], [3.684, 5.47, 9.662], [3.684, 8.205, 9.662], [3.684, 10.94, 9.662], [1.842, 12.308, 8.266], [1.842, 15.042, 8.266], [1.842, 17.777, 8.266], [1.842, 1.368, 8.266], [1.842, 4.102, 8.266], [1.842, 6.838, 8.266], [1.842, 9.572, 8.266], [3.684, 10.94, 7.022], [3.684, 13.675, 7.022], [3.684, 16.41, 7.022], [3.684, 0.0, 7.022], [3.684, 2.735, 7.022], [3.684, 5.47, 7.022], [3.684, 8.205, 7.022]]}}], "notes_on_the_results": {"notes": ["the sheet is bound by over 2 J/m², so mixed states probably fill its gap, and the barriers only say where the free sheet's edges would lie"]}, "run_times": ["starting structure from the learned potential PET-MAD, 2 runs (60 to 67 atoms): 51 to 63 s each on 16 vCPUs (AMD EPYC).", "r²SCAN+rVV10 relaxation in our DFT code, 2 runs (60 to 67 atoms): 429 to 802 s each on 16 vCPUs (AMD EPYC, Intel Xeon).", "r²SCAN+rVV10 single point in our DFT code, 2 runs (60 to 67 atoms): 200 to 660 s each on 16 vCPUs (AMD EPYC, Intel Xeon).", "r²SCAN+rVV10 single points on the whole and its two parts in our DFT code, 2 runs (60 to 67 atoms): 329 to 426 s each on 16 vCPUs (AMD EPYC, Intel Xeon).", "single point in r²SCAN+rVV10, in our DFT code (42 atoms): 130 s on 8 vCPUs (AMD EPYC).", "single point in r²SCAN+rVV10, in our DFT code (49 atoms): 104 s on 16 vCPUs (Intel Xeon)."]}